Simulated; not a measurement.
{"formula": "Zr4GaSn", "space_group": "P4/mcc", "property": "orbital make-up of the electronic states", "method": {"name": "r²SCAN, with Löwdin's projections of the states", "program": "our DFT code", "known_error": "In our tests on 61 crystals, our DFT code and VASP agreed within 0.05 eV on a centre and 1 point on a share nine times in ten, but another choice of orbitals often changes a share by 10 to 60% of itself, and typically moves a centre by 0.1 eV, or by 0.3 for an early metal's d and 0.7 for a metal's p."}, "notes": ["Our DFT code projects the states on free atoms' orbitals, made orthogonal by Löwdin's method, and our own script averages over energy, so counts and shares are approximate.", "A shell's centre is the mean energy of the middle 80% of its filled states, over all its element's atoms, and its marks are the means around their 10% and 90% points. Its count includes its share of the bonds, so a formally empty shell has one too.", "Energies are from the Fermi level, and states are counted down to −17 eV. A shell may have gaps between its marks, so its centre is a mean and needn't be a level. Weight in a distant band can pull a mark far out, and the centre too.", "Densities of states are of both spins, and are converged to about 5%, except beside narrow peaks and in dips. Those at the Fermi level are averaged over about 0.1 eV, so beside a steep edge they take in its tail.", "The rest of the states lies in shells that aren't named, such as most elements' outer s, or in no orbital, as between the atoms. Most metals' empty p shells aren't projected on, so their neighbours' counts and shares take in part of that weight.", "These states are calculated without spin–orbit coupling, which would split Sn 5p."], "structure": {"cell": {"a": 6.807, "c": 5.606}, "sites": [["Zr", "8m", 0.144, 0.3389, 0], ["Ga", "2a", 0, 0, 0.25], ["Sn", "2c", 0.5, 0.5, 0.25]], "relaxed_in": "r²SCAN", "starting_structure": "a calculated one from the Alexandria database"}, "values": {"filled_shells": {"Zr 4d": {"electrons_per_atom": 3.0, "centre_eV": -1.14, "lower_mark_eV": -3.7, "upper_mark_eV": -0.3}, "Ga 4s": {"electrons_per_atom": 1.1, "centre_eV": -6.35, "lower_mark_eV": -7.8, "upper_mark_eV": -2.9}, "Ga 4p": {"electrons_per_atom": 2.5, "centre_eV": -1.98, "lower_mark_eV": -5.2, "upper_mark_eV": -0.5}, "Sn 5s": {"electrons_per_atom": 1.3, "centre_eV": -7.91, "lower_mark_eV": -9.8, "upper_mark_eV": -3.4}, "Sn 5p": {"electrons_per_atom": 3.0, "centre_eV": -2.78, "lower_mark_eV": -6.2, "upper_mark_eV": -1.0}}, "states_at_the_fermi_level_per_eV_per_atom": 0.79, "mean_states_per_eV_per_atom_in_ranges_from_the_fermi_level": {"−1.5 to 0 eV": 1.27, "−0.3 to 0 eV": 0.97, "0 to 0.3 eV": 0.59, "0 to 1.5 eV": 0.57}, "shares_at_the_fermi_level_percent": {"Zr 4d": 77, "Ga 4p": 7, "Sn 5p": 3, "the rest": 12}, "states_at_the_fermi_level_per_eV_per_atom_of_its_element": {"Zr 4d": 0.92, "Ga 4s": 0.012, "Ga 4p": 0.35, "Sn 5s": 0.012, "Sn 5p": 0.15}}, "ground_state": {"method": "r²SCAN", "program": "our DFT code", "energy_above_hull_meV_per_atom": 46, "magnetic_order": "none"}, "notes_on_the_results": {"notes": ["Within 1.5 eV of the Fermi level the density of states, per eV and atom and averaged over about 0.1 eV, is highest (1.71) at −0.55 eV. It stays above half of that from −1.63 to −0.08 eV, which reaches beyond those 1.5 eV. Within 1.5 eV of the Fermi level it is lowest (0.33) at +0.45 eV."]}, "run_times": {"this_property": ["Our DFT code, r²SCAN single point with density of states (12 atoms, 175 k-points, 1,200-point k-mesh for the density of states): 23 s on 16 vCPUs (AMD EPYC)."]}}